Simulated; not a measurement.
{"formula": "Nd2Ni2Al", "space_group": "Immm", "property": "surface energy and work function", "of": {"face": "(1 0 1)", "terminations": ["Al, with Nd at 0.76 Å beneath it as cut", "Nd, with 2 Ni at 1.14 Å beneath it as cut"]}, "method": {"name": "r²SCAN on a slab", "program": "our DFT code", "known_error": "In our r²SCAN tests, work functions were 0.2 eV too low on average and up to 0.7 (37 faces of 16 crystals), and five elements' mean surface energies within 21% of measurement; compounds' are untested."}, "notes": ["The slab has no spin, so any moment that Ni would take up at the face is left out.", "The surface stress is rough: in our test on one face of a metal, it went from 0.8 to 1.9 N/m with the mesh and the thickness.", "The cut breaks 15.2 Nd–Al (3.23 to 3.35 Å), 15.2 Nd–Ni (3.04 Å), 11.4 Nd–Nd (3.45 to 3.56 Å) and 7.6 Ni–Al (2.55 Å) bonds per nm², for the two new faces together.", "The slab's two sides differ, so its energy and stress are their means, and any pair of numbers is in the order of the terminations.", "The slab is bare and stoichiometric. A learned potential (PET-OMat) chose its cut and starting positions, from which r²SCAN relaxed it, with its middle held. A reconstruction may have been missed, and no other thickness was tried.", "The remaining notes are on the crystal's structure and ground state.", "Nd is calculated as trivalent, with its 4f electrons held in the core, so their moment and levels are left out. Its PAW file is pslibrary's, regenerated with an added f projector that was set by agreement with VASP."], "values": {"mean_surface_energy_J_per_m2": 1.4, "work_function_eV": [3.54, 2.42], "mean_tensile_surface_stress_averaged_over_directions_N_per_m": 1.1, "outer_atoms_move_out_from_slab_middle_A": [{"Al": -0.34}, {"Nd": -0.12}]}, "structure": {"cell": {"a": 4.252, "b": 5.459, "c": 8.619}, "sites": [["Nd", "4i", 0, 0, 0.2997], ["Ni", "4g", 0, 0.2578, 0], ["Al", "2b", 0, 0.5, 0.5]], "relaxed_in": "r²SCAN", "starting_structure": "a calculated one from the Materials Project", "slab": {"atoms": 20, "thickness_A": 15.3, "surface_cell": {"a": 5.46, "b": 5.53, "gamma": 119.6}}}, "ground_state": {"method": "r²SCAN", "program": "our DFT code", "energy_above_hull_meV_per_atom": 2, "magnetic_order_without_4f_moments": "none"}, "notes_on_the_results": {"notes": ["Another cut of this face gives 1.34 J/m².", "Another cut of this face gives 1.36 J/m²."]}, "run_times": {"this_property": ["The learned potential PET-OMat, first guess at the structure, which DFT may not use (5 atoms): 15 s on 4 vCPUs (AMD EPYC).", "The learned potential PET-OMat, screening and relaxations of candidate slabs, 3 runs (at most 112 atoms): from 42 s (1 face) to 91 s (13 faces) on 16 vCPUs, summing to 3.0 min.", "Our DFT code, r²SCAN relaxation in a fixed cell (20 atoms, 63 k-points, cell with vacuum, 5 steps): 22 s on 16 vCPUs (AMD EPYC).", "Our DFT code, r²SCAN single point, 3 runs: from 58 s (20 atoms, 130 k-points, cell with vacuum) to 94 s (5 atoms, 2,535 k-points) on 4 vCPUs, summing to 3.6 min.", "Our DFT code, r²SCAN relaxation in a fixed cell, 4 runs (cell with vacuum): from 21 s (15 atoms, 81 k-points, 4 steps) to 83 s (40 atoms, 28 k-points, 6 steps) on 16 vCPUs (AMD EPYC), summing to 3.5 min.", "Our DFT code, r²SCAN single point, 5 runs: from 23 s (10 atoms, 1,020 k-points) to 99 s (40 atoms, 60 k-points, cell with vacuum) on 16 vCPUs (AMD EPYC), summing to 4.5 min.", "Our DFT code, r²SCAN single point (5 atoms, 1,700 k-points): 36 s on 4 vCPUs (AMD EPYC).", "Together these used 3.3 vCPU-hours.", "These runs were for 5 cuts of its faces together."]}}